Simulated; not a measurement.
{"formula": "CoMn2Br6", "space_group": "C2/m", "property": "orbital make-up of the electronic states", "method": {"name": "r²SCAN+U+rVV10 (U = 2.3 eV on Co and 1.7 eV on Mn), with Löwdin's projections of the states", "program": "our DFT code", "known_error": "In our tests on eleven compounds of Cr to Ni, VASP's U, which acts on other orbitals than our DFT code's, gave the d states 1 to 9 points more of the valence edge, in one made the lowest empty state another band's, and moved the d states' centre up by up to 0.4 eV and the anion's p down by up to 0.6 in the five where those were compared, while another choice of orbitals often changes a share by 10 to 60% of itself."}, "notes": ["Our DFT code projects the states on free atoms' orbitals, made orthogonal by Löwdin's method, and our own script averages over energy, so counts and shares are approximate.", "A shell's centre is the mean energy of the middle 80% of its filled states, over all its element's atoms, and its marks are the means around their 10% and 90% points. Its count includes its share of the bonds, so a formally empty shell has one too.", "Energies are from the valence-band top, and states are counted down to −12 eV, or −17 for Br 4p. A shell may have gaps between its marks, so its centre is a mean and needn't be a level. Weight in a distant band can pull a mark far out, and the centre too.", "The U lowers the filled states of the shell that it acts on and raises the empty ones, so these figures depend on its size.", "The shares of the highest filled and the lowest empty state are means over any states that are degenerate with them. Those within 0.3 eV can differ, since a flatter band nearby can outweigh that state.", "The rest of the states lies in shells that aren't named, such as most elements' outer s, or in no orbital, as between the atoms. Most metals' empty p shells aren't projected on, so their neighbours' counts and shares take in part of that weight.", "These states are calculated without spin–orbit coupling, which would split Br 4p.", "The remaining notes are on the crystal's structure and ground state.", "In our tests on five chlorides and bromides, the gap in r²SCAN with a U was up to 1.5 eV too narrow.", "r²SCAN+U+rVV10 can choose the wrong magnetic order, or give one to a crystal that really has none."], "caution": "The crystal's structure or ground state is in some doubt; see the notes after the results.", "structure": {"cell": {"a": 6.731, "b": 11.372, "c": 6.567, "beta": 110.21}, "sites": [["Co", "2a", 0, 0, 0], ["Mn", "4h", 0, 0.1679, 0.5], ["Br", "4i", 0.235, 0, 0.7685], ["Br", "8j", 0.2379, 0.1635, 0.2573]], "relaxed_in": "r²SCAN+U+rVV10 (U = 2.3 eV on Co and 1.7 eV on Mn)", "starting_structure": "a calculated one from the Alexandria database"}, "values": {"filled_shells": {"Co 3d": {"electrons_per_atom": 7.3, "centre_eV": -3.77, "lower_mark_eV": -5.3, "upper_mark_eV": -1.3}, "Mn 3d": {"electrons_per_atom": 5.2, "centre_eV": -3.25, "lower_mark_eV": -4.2, "upper_mark_eV": -1.1}, "Br 4p": {"electrons_per_atom": 5.6, "centre_eV": -2.14, "lower_mark_eV": -4.2, "upper_mark_eV": -0.6}}, "shares_within_0.3_eV_of_the_valence_band_top_percent": {"Br 4p": 75, "Mn 3d": 21, "Co 3d": 2, "the rest": 2}, "shares_within_0.3_eV_of_the_conduction_band_bottom_percent": {"Co 3d": 93, "Br 4p": 3, "Mn 3d": 1, "the rest": 3}, "shares_of_the_highest_filled_state_percent": {"Br 4p": 76, "Mn 3d": 22, "the rest": 1}, "shares_of_the_lowest_empty_state_percent": {"Co 3d": 93, "Br 4p": 2, "Mn 3d": 1, "the rest": 4}}, "ground_state": {"method": "r²SCAN+U+rVV10", "program": "our DFT code", "energy_above_hull_meV_per_atom": 60, "magnetic_order": "antiferromagnetic"}, "notes_on_the_results": {"notes": ["The remaining notes are on the crystal's structure and ground state.", "The crystal's relaxation moved far from the starting structure.", "The crystal's relaxation began in space group C2/c with 18 atoms in the primitive cell, and ended within 0.03 Å of the higher symmetry of space group C2/m.", "The electrons with a U may settle in several states, and this is the lowest that a search found in this cell."]}, "run_times": {"this_property": ["Our DFT code, r²SCAN+U+rVV10 single point with density of states (36 atoms, 36 k-points, 225-point k-mesh for the density of states, spin-polarised): 2.0 min on 16 vCPUs (AMD EPYC)."]}}